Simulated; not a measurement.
{"formula": "Zn3BeO4", "space_group": "Pmn2_1", "property": "second-order optical susceptibility", "method": {"name": "r²SCAN perturbation theory to third order, for the electrons at low frequency with the ions held", "program": "The DFT code, with our own scripts for the figures over directions", "known_error": "In our tests on 17 crystals with gaps over 1.5 eV in r²SCAN, a main entry was typically 15% from the one measured with infrared light and at worst 3 times it, in NaNO₂, and small entries were far rougher."}, "notes": ["The response has local fields but no excitons, and keeps r²SCAN's own gap, which is about 2.2 eV on its k-mesh, though a mesh can miss the band edges.", "d is half of χ⁽²⁾, in Voigt's notation with x, y and z along a, b and c. Symmetry, and Kleinman's at low frequency, gives the entries that aren't listed, and all change sign in the inverted crystal.", "A powder's d is Kurtz and Perry's root mean square over orientations, which ignores phase matching. The largest d is a size, without its sign.", "r²SCAN can make the gap of an oxide of Zn far too narrow and the electrons' response too large, as in our tests it made ZnO's d₃₃ three times what Zu et al. (arXiv:2304.14532) measured.", "The remaining notes are on the crystal's structure and ground state.", "The gap of an oxide of Zn, Cd, In or tetravalent Sn in r²SCAN is often half the real one."], "caution": "The crystal's structure or ground state is in some doubt; see the notes after the results.", "values": {"powder_d_pm_per_V": 2.89, "largest_d_with_pump_and_harmonic_polarised_alike_pm_per_V": 5.55, "light_polarised_for_that_d": "along c", "d_pm_per_V": {"d33": 5.55, "d31": -2.58, "d32": -2.55}, "refractive_indices_for_light_polarised": {"along a": 1.95, "along b": 1.949, "along c": 1.969}, "miller_ratio_pm_per_V": 0.128}, "structure": {"cell": {"a": 6.163, "b": 5.35, "c": 5.011}, "sites": [["Zn", "2a", 0, 0.1536, 0], ["Zn", "4b", 0.2476, 0.3283, 0.4979], ["Be", "2a", 0, 0.8273, 0.4966], ["O", "2a", 0, 0.1199, 0.6066], ["O", "2a", 0, 0.8229, 0.1689], ["O", "4b", 0.2231, 0.6817, 0.6047]], "relaxed_in": "r²SCAN", "starting_structure": "a calculated one from the Alexandria database"}, "ground_state": {"method": "r²SCAN", "program": "dft", "energy_above_hull_meV_per_atom": 23, "magnetic_order": "none"}, "notes_on_the_results": {"notes": ["Miller's ratio is the powder's d over the cube of the mean linear susceptibility. The run bounds its own numerical error at 0.02 pm/V in an entry of d.", "The remaining notes are on the crystal's structure and ground state.", "Learned potentials relaxed some other structures of this formula and put them higher, and DFT didn't calculate them, so one may still be lower."]}, "run_times": {"this_property": ["r²SCAN DFPT Raman tensors and χ⁽²⁾ with their ground state (16 atoms, 100 k-points, 252-point k-mesh for the density and further k-points of its own for the field's response): 3.5 min on 16 vCPUs (AMD EPYC)."]}}